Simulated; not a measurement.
{"formula": "C13H9I4N", "space_group": "P-1", "property": "relaxed structure and formation energy", "method": {"name": "r²SCAN+rVV10", "program": "dft", "known_error": "On molecular and organic crystals with hydrogen in our tests, none with a Hubbard U, it put 14 formation energies 0.1 eV per atom below their measured enthalpies, and made volumes 5% too small, on average. Its competing phases and elements may have used any of our builds. Put on one zero, their energies agreed within 0.13 meV per atom in nine of ten, but about one magnetic run in fifty ended in another state."}, "notes": ["The values with spin–orbit coupling rest on a further run, with no atom moved. All the others leave it out.", "The hull is built from a list of measured and predicted phases of these elements, in the same method. Most of those were relaxed by a learned potential and then loosely by DFT, which in a few left the potential's cell as it was.", "The formation energy leaves out zero-point energy, which matters with so much hydrogen.", "The cohesive energy is relative to free atoms, and not to free molecules.", "An organic compound can lie far above the hull and still keep, since its bonds change only over high barriers.", "The groups are judged by their atoms' distances, and leave out bonds to metals.", "A label such as C1 counts that element's sites, in the structure's order.", "The formation energy is relative to graphite, H₂ molecules, N₂ molecules and solid I₂.", "Our list of phases has no other structure of this formula, so none was compared.", "With spin–orbit coupling a gap in r²SCAN+rVV10 is usually too narrow, so it needn't be nearer the real one than the gap without."], "caution": "Some of these results are doubtful; see the notes after them.", "values": {"formation_energy_eV_per_atom": 0.018, "energy_above_hull_meV_per_atom": 192, "cohesive_energy_eV_per_atom": 4.87, "band_gap_eV": 1.68, "gap_is_direct": false, "least_direct_gap_eV": 1.7, "density_g_per_cm3": 2.9, "volume_Å3_per_atom": 14.56, "magnetic_order": "none", "formation_energy_with_spin_orbit_eV_per_atom": 0.02, "band_gap_with_spin_orbit_eV": 1.49, "least_direct_gap_with_spin_orbit_eV": 1.49, "covalent_groups_of_non_metals_per_formula_unit": {"C13H9IN": 1, "I3": 1}, "dimensions_of_bonding": 0, "is_polar": false, "nearest_neighbours_Å": {"C–H": 1.08, "C–C": 1.35, "C–N": 1.36, "C–I": 2.09, "I–I": 2.89}, "neighbours": {"C1, C2, C6, C8, C9, C11 and C12": "1 H at 1.08 to 1.09 Å and 2 C at 1.35 to 1.42 Å (C–C–C 119 to 122°)", "C3 and C4": "1 H at 1.08 Å, 1 C at 1.35 to 1.38 Å and 1 N at 1.36 to 1.38 Å (C–C–N 121 to 122°)", "C5": "2 C at 1.39 and 1.42 Å and 1 N at 1.40 Å", "C7 and C10": "3 C at 1.38 to 1.44 Å", "C13": "2 C at 1.37 and 1.42 Å (122° apart) and 1 I at 2.09 Å", "H1, H2, H3, H4, H5, H6, H7, H8 and H9": "1 C at 1.08 to 1.09 Å", "N": "3 C (1 at 1.36, 1 at 1.38 and 1 at 1.40 Å)", "I1 and I4": "1 I at 2.89 to 2.98 Å", "I2": "2 I at 2.89 and 2.98 Å (177° apart)", "I3": "1 C at 2.09 Å"}, "lowest_mixture_of_other_formulas": [{"formula": "C", "share_of_atoms": 0.435}, {"formula": "NH4I3", "space_group": "Pnma", "share_of_atoms": 0.296, "formation_energy_eV_per_atom": -0.387, "structure_is_from": "the Materials Project"}, {"formula": "CH4", "space_group": "I-43m", "share_of_atoms": 0.232, "formation_energy_eV_per_atom": -0.258, "structure_is_from": "the Materials Project"}, {"formula": "I2", "share_of_atoms": 0.037}], "energy_above_that_mixture_meV_per_atom": 192}, "structure": {"cell": {"a": 7.214, "b": 10.338, "c": 11.407, "alpha": 102.96, "beta": 103.28, "gamma": 99.32}, "sites": [["C", "2i", 0.0944, 0.3767, 0.2481], ["C", "2i", 0.0154, 0.6257, 0.8671], ["C", "2i", 0.0453, 0.3969, 0.786], ["C", "2i", 0.1021, 0.7209, 0.4268], ["C", "2i", 0.1367, 0.4927, 0.3514], ["C", "2i", 0.0871, 0.5094, 0.8834], ["C", "2i", 0.2097, 0.73, 0.5463], ["C", "2i", 0.2461, 0.4993, 0.4708], ["C", "2i", 0.2469, 0.8502, 0.6455], ["C", "2i", 0.2847, 0.6153, 0.5704], ["C", "2i", 0.3497, 0.8554, 0.7634], ["C", "2i", 0.3913, 0.6233, 0.6938], ["C", "2i", 0.4195, 0.7403, 0.7868], ["H", "2i", 0.0421, 0.804, 0.4028], ["H", "2i", 0.0488, 0.7158, 0.9453], ["H", "2i", 0.1511, 0.2896, 0.2647], ["H", "2i", 0.0926, 0.3041, 0.7922], ["H", "2i", 0.1928, 0.9373, 0.6268], ["H", "2i", 0.1765, 0.5083, 0.9732], ["H", "2i", 0.2995, 0.41, 0.4846], ["H", "2i", 0.3774, 0.9468, 0.8391], ["H", "2i", 0.4438, 0.5352, 0.7123], ["N", "2i", 0.0639, 0.6061, 0.3318], ["I", "2i", 0.096, 0.9772, 0.1667], ["I", "2i", 0.2754, 0.1025, 0.4313], ["I", "2i", 0.4438, 0.2479, 0.0272], ["I", "2i", 0.4577, 0.2444, 0.7019]], "relaxed_in": "r²SCAN+rVV10", "before_relaxation": {"source": "a measured one from the Crystallography Open Database", "space_group": "P-1", "cell": {"a": 7.508, "b": 10.494, "c": 11.732, "alpha": 105.22, "beta": 105.58, "gamma": 101.79}, "sites": [["C", "2i", 0.049, 0.349, 0.221], ["C", "2i", 0.052, 0.657, 0.89], ["C", "2i", 0.078, 0.424, 0.808], ["C", "2i", 0.089, 0.708, 0.412], ["C", "2i", 0.109, 0.475, 0.33], ["C", "2i", 0.127, 0.544, 0.908], ["C", "2i", 0.2, 0.719, 0.528], ["C", "2i", 0.222, 0.489, 0.448], ["C", "2i", 0.246, 0.846, 0.63], ["C", "2i", 0.275, 0.611, 0.557], ["C", "2i", 0.361, 0.855, 0.749], ["C", "2i", 0.393, 0.63, 0.675], ["C", "2i", 0.427, 0.75, 0.77], ["H", "2i", 0.0464, 0.7819, 0.3995], ["H", "2i", 0.0767, 0.7339, 0.9596], ["H", "2i", 0.0845, 0.2718, 0.2309], ["H", "2i", 0.1214, 0.3506, 0.8196], ["H", "2i", 0.2003, 0.9185, 0.6166], ["H", "2i", 0.2095, 0.5526, 0.986], ["H", "2i", 0.2674, 0.4151, 0.4583], ["H", "2i", 0.3924, 0.9365, 0.8159], ["H", "2i", 0.448, 0.5623, 0.6913], ["N", "2i", 0.037, 0.587, 0.31], ["I", "2i", 0.0822, 0.9677, 0.2005], ["I", "2i", 0.2861, 0.1178, 0.4608], ["I", "2i", 0.4038, 0.2216, 0.0469], ["I", "2i", 0.4851, 0.2753, 0.7283]]}}, "measured": ["Measured at 180 K: a = 7.508 Å, b = 10.494 Å, c = 11.732 Å, α = 105.22°, β = 105.58° and γ = 101.79° (Stratford et al., CrystEngComm, 2014; COD 7218502). The relaxed volume is 4.2% smaller. In the measured cell, the relaxed fractional coordinates put the farthest atom 0.51 Å from its measured place. One C atom's 2 nearest C in the measured crystal lie at a mean of 1.36 Å, and in the relaxed one the same atoms lie at a mean of 1.39 Å. Either the calculation or the measurement may be at fault, since published coordinates are often much less sure than the cell."], "notes_on_the_results": {"notes": ["DFT reaches this structure both by itself and after a learned potential has taken the relaxation's first steps. No distortion of lower symmetry was looked for, except any that an order of spins or orbitals brings, so the crystal may be unstable against one.", "The crystal's relaxation moved far from the starting structure.", "The strongest bonds, judged by their lengths, form separate C₁₃H₉NI and I₃ groups, and the shortest contact between those is H–H at 2.74 Å. That joins two of one kind of part, and not parts of different kinds. Between atoms other than H it is C–C at 3.22 Å.", "No moments survive from a start with parallel spins.", "The band gap is indirect, from the zone-boundary point k = (0.5, −0.5, 0) to a point near k = (0.06, −0.54, 0.1). The least direct gap lies at a point near k = (0.44, −0.42, 0.08). Here k is in the reciprocal axes of the conventional cell.", "Its band edges weren't searched for again with spin–orbit coupling, so its gap with that may be too wide.", "In our tests on crystals of molecules, so narrow a gap in r²SCAN+rVV10 was typically 25 to 40% narrower than HSE06's, which may itself be too narrow."]}, "run_times": {"relaxation_and_ground_state": ["The learned potential PET-MAD, first guess at the structure, which DFT may not use (54 atoms): 41 s on 4 vCPUs (AMD EPYC).", "r²SCAN+rVV10 single point, 3 runs (54 atoms, 12 k-points): from 11 s to 25 s (spin-polarised) on 16 vCPUs, summing to 54 s.", "r²SCAN+rVV10 relaxation, 5 runs (54 atoms): from 18 s (12 k-points, 2 steps) to 66 s (12 k-points, 14 steps) on 16 vCPUs (Intel Xeon), summing to 3.4 min.", "r²SCAN+rVV10 single point with band energies, 3 runs (54 atoms, 12 k-points): from 35 s (bands at 47 k-points) to 62 s (bands at 84 k-points) on 16 vCPUs (Intel Xeon), summing to 2.3 min.", "r²SCAN+rVV10+SOC single point with band energies (54 atoms, 12 k-points, bands at 14 k-points): 25 s on 16 vCPUs (AMD EPYC).", "Together these used 1.9 vCPU-hours."]}}